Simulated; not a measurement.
{"formula": "Ba8Bi4OF2", "space_group": "I4/mmm", "property": "Seebeck coefficient against doping and temperature", "of": {"carriers": "electrons"}, "method": {"name": "Boltzmann equation at a constant relaxation time, on HSE06's bands with spin–orbit coupling, as our own script fitted them to its levels and r²SCAN's", "program": "The DFT code and BoltzTraP2 26.3.1", "known_error": "In our tests on five undoped semimetals at 300 K, it had the wrong sign in two, and missed the measured coefficients by 8 to 79 μV/K, while it gave another, Fe₂VAl, a false gap of about 1 eV. In later tests with the DFT code on ScAs and WSi₂, whose bands overlap by over 1 eV, it had the right signs, and missed their small coefficients by up to 7 μV/K. In our tests on 16 doped crystals with gaps under 1 eV in r²SCAN, it missed 66 measured coefficients by 20 μV/K in the median, and nine in ten by under 70. Our checks add no k-points between the lines that a note describes, so a value can occasionally be off by several times what they show, above all where many bands cross near an edge, as in a supercell."}, "notes": ["The undoped values hang on the gap, and the coefficient above all on the assumption that electrons and holes have the same relaxation time. At 300 K they hold only for a perfect crystal, since a real one's defects can outnumber so few carriers.", "Each mass is that of one parabolic band with as many electrons and the same conductivity or Seebeck coefficient. Those are of the electrons alone, and count the undoped crystal's own among them.", "While one sign of carrier conducts, the coefficient depends on how the relaxation time changes with energy, and not on its length. The second set of values has scattering in proportion to the density of states, which in doped crystals missed measurements by more, nearly always falling short, and sometimes had the wrong sign.", "The highest power factor is sought among the dopings of 10¹⁷ to 10²¹ per cm³ that give the coefficient the carriers' own sign, and leave the Fermi level within 0.5 eV of the gap.", "Doping only moves the Fermi level in the static crystal's bands, which is crude at 10²¹ per cm³. Phonon drag and polarons are left out, and whether the crystal can be so doped or so heated isn't calculated.", "The remaining notes are on the crystal's structure and ground state.", "Without spin–orbit coupling, the gap in r²SCAN+rVV10 of a compound of Pb, Bi or Po can be far wider than the real one, as it is in PbTe and Bi₂Te₃.", "With spin–orbit coupling a gap in r²SCAN+rVV10 is usually too narrow, so it needn't be nearer the real one than the gap without."], "caution": "Some of these results are doubtful; see the notes after them.", "values": {"net_doping_per_cm3": [1e+18, 1e+19, 1e+20, 1e+21], "seebeck_coefficient_microvolt_per_K": {"300 K": [-439, -242, -76, null], "600 K": [-137, -308, -133, null], "900 K": [50, -206, -172, null]}, "seebeck_coefficient_with_scattering_by_density_of_states_microvolt_per_K": {"300 K": [-430, -233, -56, null], "600 K": [43, -275, -104, null], "900 K": [126, -106, -133, null]}, "seebeck_coefficient_by_axis_microvolt_per_K": {"a": {"300 K": [-439, -242, -75, null], "600 K": [-138, -308, -133, null], "900 K": [50, -206, -172, null]}, "c": {"300 K": [null, null, null, null], "600 K": [null, null, null, null], "900 K": [null, null, null, null]}}, "conductivity_over_relaxation_time_1e18_per_ohm_m_s": {"300 K": [0.048, 0.48, 4.7, null], "600 K": [0.095, 0.48, 4.8, null], "900 K": [0.51, 0.66, 4.8, null]}, "conductivity_over_relaxation_time_by_axis_1e18_per_ohm_m_s": {"a": {"300 K": [0.072, 0.71, 7.1, null], "600 K": [0.14, 0.72, 7.2, null], "900 K": [0.77, 0.98, 7.1, null]}, "c": {"300 K": [null, null, null, null], "600 K": [null, null, null, null], "900 K": [null, null, null, null]}}, "undoped_seebeck_coefficient_microvolt_per_K": {"300 K": 343, "600 K": 159, "900 K": 88}, "undoped_seebeck_coefficient_with_scattering_by_density_of_states_microvolt_per_K": {"300 K": 568, "600 K": 255, "900 K": 149}, "undoped_seebeck_coefficient_by_axis_microvolt_per_K": {"a": {"300 K": 338, "600 K": 158, "900 K": 88}, "c": {"300 K": 710, "600 K": null, "900 K": null}}, "undoped_conductivity_over_relaxation_time_1e18_per_ohm_m_s": {"300 K": 0.0011, "600 K": 0.097, "900 K": 0.53}, "undoped_conductivity_over_relaxation_time_by_axis_1e18_per_ohm_m_s": {"a": {"300 K": 0.0016, "600 K": 0.14, "900 K": 0.79}, "c": {"300 K": 4.8e-05, "600 K": null, "900 K": null}}, "undoped_carriers_of_each_sign_per_cm3": {"300 K": 5800000000000000.0, "600 K": 6.3e+17, "900 K": 4e+18}, "fermi_level_above_the_conduction_band_bottom_eV": {"300 K": [-0.08, -0.01, 0.11, null], "600 K": [-0.18, -0.07, 0.1, null], "900 K": [-0.21, -0.14, 0.07, null]}, "conductivity_mass_in_electron_masses": {"300 K": [0.59, 0.59, 0.6, null], "600 K": [0.59, 0.59, 0.59, null], "900 K": [0.59, 0.59, 0.59, null]}, "seebeck_mass_in_electron_masses": {"300 K": [0.65, 0.63, 0.57, null], "600 K": [0.59, 0.58, 0.56, null], "900 K": [0.56, 0.56, 0.55, null]}, "highest_power_factor_over_relaxation_time_1e10_W_per_m_K2_s": {"300 K": 3.3, "600 K": 8.5, "900 K": 15}, "doping_at_that_power_factor_per_cm3": {"300 K": 3e+19, "600 K": 1e+20, "900 K": 2e+20}, "seebeck_coefficient_at_that_power_factor_microvolt_per_K": {"300 K": -160, "600 K": -136, "900 K": -142}, "gap_of_these_bands_eV": 0.38}, "structure": {"cell": {"a": 5.23, "c": 38.302}, "sites": [["Ba", "4c", 0, 0.5, 0], ["Ba", "4d", 0, 0.5, 0.25], ["Ba", "4e", 0, 0, 0.0836], ["Ba", "4e", 0, 0, 0.3404], ["Bi", "4e", 0, 0, 0.1787], ["Bi", "4e", 0, 0, 0.4329], ["O", "2a", 0, 0, 0], ["F", "4e", 0, 0, 0.2714]], "relaxed_in": "r²SCAN+rVV10", "starting_structure": "a calculated one, made by putting other elements into a structure from the Materials Project or the Crystallography Open Database and relaxing it with the learned potential PET-OMat"}, "ground_state": {"method": "r²SCAN+rVV10", "program": "dft", "energy_above_hull_meV_per_atom": 7, "magnetic_order": "none"}, "notes_on_the_results": {"notes": ["The bands are r²SCAN's, corrected by a fit to HSE06's own levels at 36 k-points. Near the edges the fit misses a point that is left out of it by about 3 meV, on average.", "The bands have a gap of 0.38 eV, against a gap of 0.03 eV in r²SCAN with spin–orbit coupling.", "The sums count the calculated bands' states within 1.2 eV of the band edges, with BoltzTraP2's limit on the Fermi function's argument (fd._FD_XMAX) set to 60. For the second set, our script finds the mean squared velocity at each energy in bins of 0.005 meV, on up to eight randomly shifted k-meshes.", "BoltzTraP2 interpolated the bands from 242 k-points that symmetry leaves distinct, and misses further points near the edges by about 1 meV. The crystal's lattice planes lie up to 19.2 Å apart, so each k-point near a band edge was put on a line of 16 across the zone, at right angles to those planes. As a check, the sums were repeated with lines of half as many, and with a Fourier series that is smoother from one line to the next, each time with other random shifts. That changes the given tables of Seebeck coefficients and conductivities by 4% or less, with a coefficient's size taken as at least 86 μV/K and at most 500. Any that it changes by over 5%, or doesn't give, is null, as is an axis's coefficient wherever its conductivity is. So is any mass or power factor that rests on one, or itself changes by over 10%, or whose best doping isn't settled. The values along an axis are null wherever it conducts under 2% as well as the best, since the fit's errors of a few meV can exceed the bands' own dispersion along it.", "The undoped crystal's own electrons and holes change the coefficient by 10 μV/K or more up to 10¹⁸ per cm³ at 600 K and up to 10¹⁹ at 900 K, and the second set's often at heavier doping and lower temperature too. Those values, of which some even have their sign reversed, hang on the gap, and on giving electrons and holes the same relaxation time.", "A Seebeck coefficient is also null where the Fermi level would lie over 0.5 eV beyond the gap, which wasn't calculated.", "The values without an axis are for grains of all orientations side by side. It can conduct under 5% as well along c as it does at best, so the coefficient there is of little use, and a few carriers of the other sign can set it."]}, "run_times": {"this_property": ["r²SCAN single point, 2 runs (15 atoms): 17 s (25 k-points) and 17 s (81 k-points) on 4 vCPUs (AMD EPYC).", "r²SCAN single point with band energies (15 atoms, 49 k-points, bands at 33 k-points): 11 s on 16 vCPUs (AMD EPYC).", "r²SCAN single point with band energies, 5 runs (15 atoms, 49 k-points): from 14 s (bands at 7 k-points) to 17 s (bands at 6 k-points) on 4 vCPUs (AMD EPYC), summing to 73 s.", "r²SCAN+SOC single point with band energies, 6 runs (15 atoms, 49 k-points): from 13 s (bands at 9 k-points) to 74 s (bands at 34 k-points) on 16 vCPUs, summing to 3.3 min.", "Gaussian-process model of a hybrid's correction to the bands, 3 runs: 1 to 2 s each on 4 vCPUs, summing to 4 s.", "HSE06+SOC single point with band energies, 5 runs (15 atoms, 25 k-points, bands at 6 k-points, light settings): 3.4 to 5.8 min each on 16 vCPUs (Intel Xeon), summing to 24 min.", "r²SCAN+SOC single point with band energies, 2 runs (15 atoms, 49 k-points): 2.1 min (bands at 89 k-points) and 2.5 min (bands at 88 k-points) on 16 vCPUs (Intel Xeon).", "BoltzTraP2, band interpolation and Boltzmann transport, 3 runs (15 atoms, 14 bands): from 7 s (135 irreducible k-points) to 17 s (242 irreducible k-points) on 4 vCPUs (AMD EPYC), summing to 36 s.", "Together these used 8.7 vCPU-hours."]}}